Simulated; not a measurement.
{"formula": "FeTe2", "space_group": "Pnnm", "property": "Seebeck coefficient against doping and temperature", "of": {"carriers": "holes"}, "method": {"name": "Boltzmann equation at a constant relaxation time, on r²SCAN's bands with spin–orbit coupling", "program": "The DFT code and BoltzTraP2 26.3.1", "known_error": "In our tests on 18 doped crystals with gaps under 1 eV in r²SCAN, it missed 76 measured coefficients by 24 μV/K in the median, and nine in ten by under 100."}, "notes": ["BoltzTraP2 interpolated the bands from 347 k-points that symmetry leaves distinct, and misses further points near the edges by about 2 meV.", "The undoped values hang on the gap, and the coefficient above all on the assumption that electrons and holes have the same relaxation time. At 300 K they hold only for a perfect crystal, since a real one's defects can outnumber so few carriers.", "Each mass is that of one parabolic band with as many holes and the same conductivity or Seebeck coefficient. Those are of the holes alone, and count the undoped crystal's own among them.", "The values without an axis are for grains of all orientations side by side.", "While one sign of carrier conducts, the coefficient depends on how the relaxation time changes with energy, and not on its length. The second set of values has scattering in proportion to the density of states, which in doped crystals missed measurements by more, nearly always falling short, and sometimes had the wrong sign.", "The highest power factor is sought among the dopings of 10¹⁷ to 10²¹ per cm³ that give the coefficient the carriers' own sign, and leave the Fermi level within 0.5 eV of the gap.", "Doping only moves the Fermi level in the static crystal's bands, which is crude at 10²¹ per cm³. Phonon drag and polarons are left out, and whether the crystal can be so doped or so heated isn't calculated."], "caution": "Some of these results are doubtful; see the notes after them.", "values": {"net_doping_per_cm3": [1e+18, 1e+19, 1e+20, 1e+21], "seebeck_coefficient_microvolt_per_K": {"300 K": [445, 252, 95, 29], "600 K": [240, 328, 171, 65], "900 K": [70, 132, 217, 104]}, "seebeck_coefficient_with_scattering_by_density_of_states_microvolt_per_K": {"300 K": [384, 194, 45, -31], "600 K": [353, 272, 98, -26], "900 K": [236, 232, 144, -3]}, "seebeck_coefficient_by_axis_microvolt_per_K": {"a": {"300 K": [445, 252, 96, 15], "600 K": [218, 325, 170, 45], "900 K": [24, 93, 206, 84]}, "b": {"300 K": [450, 257, 103, 47], "600 K": [146, 331, 189, 92], "900 K": [14, 90, 239, 135]}, "c": {"300 K": [442, 250, 91, 27], "600 K": [310, 328, 162, 59], "900 K": [149, 192, 213, 97]}}, "conductivity_over_relaxation_time_1e18_per_ohm_m_s": {"300 K": [0.062, 0.61, 5.2, 25], "600 K": [0.17, 0.52, 4.3, 22], "900 K": [1.1, 1.2, 3.5, 20]}, "conductivity_over_relaxation_time_by_axis_1e18_per_ohm_m_s": {"a": {"300 K": [0.06, 0.59, 5.1, 24], "600 K": [0.17, 0.51, 4.2, 21], "900 K": [1.1, 1.2, 3.3, 17]}, "b": {"300 K": [0.037, 0.37, 3.3, 21], "600 K": [0.12, 0.34, 2.9, 20], "900 K": [0.87, 0.93, 2.6, 18]}, "c": {"300 K": [0.089, 0.87, 7.2, 28], "600 K": [0.22, 0.71, 5.8, 27], "900 K": [1.2, 1.4, 4.5, 24]}}, "undoped_seebeck_coefficient_microvolt_per_K": {"300 K": 414, "600 K": 172, "900 K": 62}, "undoped_seebeck_coefficient_with_scattering_by_density_of_states_microvolt_per_K": {"300 K": 654, "600 K": 354, "900 K": 237}, "undoped_seebeck_coefficient_by_axis_microvolt_per_K": {"a": {"300 K": 392, "600 K": 144, "900 K": 16}, "b": {"300 K": 193, "600 K": 55, "900 K": 5}, "c": {"300 K": 550, "600 K": 267, "900 K": 144}}, "undoped_conductivity_over_relaxation_time_1e18_per_ohm_m_s": {"300 K": 0.00099, "600 K": 0.15, "900 K": 1.1}, "undoped_conductivity_over_relaxation_time_by_axis_1e18_per_ohm_m_s": {"a": {"300 K": 0.00098, "600 K": 0.15, "900 K": 1.1}, "b": {"300 K": 0.0007, "600 K": 0.12, "900 K": 0.87}, "c": {"300 K": 0.0013, "600 K": 0.19, "900 K": 1.2}}, "undoped_carriers_of_each_sign_per_cm3": {"300 K": 1.2e+16, "600 K": 2.3e+18, "900 K": 2e+19}, "fermi_level_below_the_valence_band_top_eV": {"300 K": [-0.07, 0.0, 0.1, 0.31], "600 K": [-0.15, -0.08, 0.06, 0.29], "900 K": [-0.13, -0.12, 0.0, 0.25]}, "conductivity_mass_in_electron_masses": {"300 K": [0.45, 0.46, 0.54, 1.1], "600 K": [0.57, 0.58, 0.65, 1.3], "900 K": [0.79, 0.79, 0.85, 1.4]}, "seebeck_mass_in_electron_masses": {"300 K": [0.68, 0.69, 0.73, 0.96], "600 K": [0.75, 0.76, 0.8, 1.1], "900 K": [0.89, 0.9, 0.93, 1.3]}, "highest_power_factor_over_relaxation_time_1e10_W_per_m_K2_s": {"300 K": 5.1, "600 K": 13, "900 K": 22}, "doping_at_that_power_factor_per_cm3": {"300 K": 5e+19, "600 K": 2e+20, "900 K": 5e+20}, "seebeck_coefficient_at_that_power_factor_microvolt_per_K": {"300 K": 139, "600 K": 144, "900 K": 137}, "gap_of_these_bands_eV": 0.4}, "structure": {"cell": {"a": 5.246, "b": 6.246, "c": 3.88}, "sites": [["Fe", "2a", 0, 0, 0], ["Te", "4g", 0.2241, 0.363, 0]], "relaxed_in": "r²SCAN", "starting_structure": "a calculated one from the Materials Project"}, "ground_state": {"method": "r²SCAN", "program": "dft", "energy_above_hull_meV_per_atom": 25, "magnetic_order": "none"}, "notes_on_the_results": {"notes": ["The undoped crystal's own electrons and holes change the coefficient by 10 μV/K or more up to 10¹⁹ per cm³ at 600 K and up to 10²⁰ at 900 K, and the second set's often at heavier doping and lower temperature too. Those values hang on the gap, and on giving electrons and holes the same relaxation time. r²SCAN usually makes a gap too narrow.", "The bands have a gap of 0.40 eV, against a gap of 0.43 eV without spin–orbit coupling.", "Within 0.3 eV of their top, the valence bands have maxima at a point near k = (0.32, 0, 0) (2 valleys). Here k is in the reciprocal axes of the conventional cell. Valleys with a barrier of under 15 meV between them count as one.", "The remaining notes are on the crystal's structure and ground state.", "In r²SCAN, a gap as narrow as this crystal's is often half the real one, or less."]}, "run_times": {"this_property": ["r²SCAN+SOC single point with band energies, 3 runs (6 atoms, 144 k-points): from 14 s (bands at 60 k-points) to 30 s (bands at 237 k-points) on 16 vCPUs (AMD EPYC), summing to 62 s.", "BoltzTraP2, band interpolation and Boltzmann transport (6 atoms, 11 bands, 347 irreducible k-points): 6 s on 4 vCPUs (AMD EPYC).", "BoltzTraP2, band interpolation and search for valleys (6 atoms, 11 bands, 347 irreducible k-points): 3 s on 4 vCPUs (AMD EPYC).", "Together these used 17 vCPU-minutes."]}}